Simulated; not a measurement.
{"material": "amorphous SiO₂/largely crystalline HfO₂ with an oxide layer of 75% Ta and 25% Nb", "family": "dipole layers between amorphous silica and largely crystalline hafnia", "design": {"dopant": "Ta", "codopant": "Nb", "share": 25}, "added_cations_1e14_per_cm2": {"Nb": 1.81, "Ta": 5.44}, "method": "Learned potentials made this structure. NEP89 quenched the two films, and PET-MAD relaxed them, and then, with every mass set to 25 u, melted the middle of the stack at 5000 K, held it at 3200 K for 4.5 ps, cooled it to 1400 K in 9 ps and then to 100 K, and relaxed it. r²SCAN at 500 eV (PAW, Γ point, dipole correction) then relaxed it for up to 12 steps, towards 0.12 eV/Å. Atoms tagged 0 stayed where the potentials put them, and those tagged 2 moved as one body. The undoped stacks' and crystalline oxides' values were calculated beforehand in the DFT code, with the same PAW files. A threshold shift is the vacuum step of a blank, which is the same stack with a layer of HfO₂, less this stack's.", "check_against_measurements": "This method missed its check: for six elements, differences between mean shifts were 0.32 V off, where 0.25 was allowed and predicting no change gives 0.44. That supports a large change's direction, and not its size. The other quantities are unchecked. No measured shift was compared for Nb.", "limits": "There is no silicon channel, gate metal or fixed charge, and the layer was put at the interface by hand. The potentials have no explicit long-range electrostatics. PET-MAD's energies favour large dipoles more than r²SCAN's do, so it probably exaggerates differences between layers. The slab's free faces can set its gap. The melt's height is fixed by an assumed volume for each oxide, which the added thickness mostly repeats.", "note": "This is one small glass. Its step scatters from glass to glass by 0.6 to 1.2 V, depending on the layer, so only the mean of many is a prediction. A state's shares are as the DFT code divides it among the atoms, and another division would give other shares.", "zero_of_the_shifts": "The blank only adds HfO₂ to HfO₂, which should shift nothing, yet its vacuum step lies 0.26 ± 0.05 V from that of the stack with no layer, for an unknown cause. So the zero of these shifts is unsure by about that much, and those from the blank were mostly more negative than the measured ones. This layer's mean shift is negative from the blank and positive from the stack with no layer, so the calculation doesn't show which way it moves a threshold.", "threshold_shift_of_all_cells_V": {"mean": -0.196, "standard_error": 0.076, "cells": 127, "mean_from_the_stack_with_no_layer": 0.067}, "r2SCAN": {"vacuum_step_hafnia_less_silica_eV": -2.414, "slab_gap_eV": 1.229, "highest_filled_state_shares": {"O": 0.92, "Si": 0.08, "Hf": 0.0, "Nb": 0.0, "Ta": 0.0}, "lowest_empty_state_shares": {"O": 0.32, "Si": 0.01, "Hf": 0.03, "Nb": 0.37, "Ta": 0.27}, "threshold_shift_V": 0.986, "largest_force_left_eV_per_angstrom": 0.817, "dopants": {"Nb": {"effective_coordination_number": 4.56, "oxygen_bond_angstrom": 1.904, "share_of_its_oxygens_on_Si": 0.4, "share_of_its_oxygens_on_Hf": 0.4}, "Ta": {"effective_coordination_number": 4.97, "oxygen_bond_angstrom": 1.943, "share_of_its_oxygens_on_Si": 0.26, "share_of_its_oxygens_on_Hf": 0.56}}, "Si_O_Si_bridges": 42, "oxygens_on_one_Si": 12, "O_O_bonds": 0}, "structure_from_the_learned_potentials": {"cell_angstrom": [10.5, 10.5, 30.0], "elements": "O Si Si Si O O O Si O O O Si Si O Si O Si Si Si O Si O O Si O O O Si Si O O O O O Si O O Si O O Si O O O O Si O O Si O O O O Si O Si O O O Si Si O O Si O O O O O O O O O O O O O O O Hf O O O Hf O O O Hf O O Hf O Hf O O O O Hf O O O Hf O O Hf O O Hf Hf Hf O O O Hf O Hf O O O O O Hf Hf Hf Hf O O O Hf Hf O O Hf O O O Hf Hf Hf O Hf O O O O O O Nb O Ta O O Ta Ta O O O O O O O O Ta O O O Ta O Ta O O Nb", "tags": "0011110000011011100100011010011000111010011111001101010011111000110111101221211111121212122121112112222112212112212122121212211112221222112122211111111111111111111111111111", "positions_angstrom": [[3.377, 3.662, 6.006], [4.443, 4.417, 6.99], [7.24, 6.676, 9.143], [5.462, 3.86, 13.967], [9.592, 8.485, 11.85], [3.389, 8.984, 12.964], [4.053, 10.207, 8.455], [3.452, 9.07, 7.452], [10.32, 10.194, 5.82], [0.429, 7.787, 7.103], [9.6, 4.135, 7.318], [6.438, 1.443, 10.163], [4.138, 10.05, 10.078], [0.727, 4.237, 5.363], [6.504, 6.296, 12.148], [5.395, 2.712, 10.455], [3.812, 7.808, 11.951], [1.226, 7.245, 8.452], [0.24, 4.218, 8.436], [5.276, 7.299, 12.371], [5.361, 7.169, 6.935], [0.87, 9.965, 8.275], [9.397, 2.346, 5.329], [9.6, 8.566, 10.205], [0.763, 1.534, 9.9], [4.699, 8.564, 6.548], [8.712, 3.766, 12.176], [9.644, 3.925, 5.731], [10.428, 0.563, 8.95], [1.06, 1.412, 12.414], [9.436, 10.144, 9.848], [4.219, 6.012, 6.868], [7.773, 5.666, 7.962], [6.551, 6.678, 5.943], [1.891, 1.539, 11.022], [4.042, 4.952, 11.006], [9.68, 5.994, 11.34], [0.819, 9.331, 6.775], [6.154, 5.019, 13.097], [2.749, 7.837, 8.29], [1.814, 3.294, 6.209], [8.353, 7.788, 9.515], [2.763, 2.945, 10.832], [6.636, 2.683, 13.837], [10.294, 6.607, 13.804], [2.599, 9.461, 14.244], [6.019, 4.172, 6.598], [0.948, 5.666, 8.548], [7.856, 2.489, 12.676], [7.144, 1.463, 8.788], [9.992, 1.498, 7.697], [2.684, 6.641, 12.145], [1.41, 1.772, 5.799], [4.151, 3.623, 10.087], [2.364, 9.515, 6.324], [7.235, 5.285, 6.453], [7.798, 6.924, 12.89], [2.92, 0.345, 10.804], [0.507, 7.894, 9.76], [9.959, 4.421, 11.363], [9.37, 7.034, 12.55], [4.112, 3.984, 8.515], [5.928, 7.349, 8.462], [10.37, 1.303, 6.115], [6.807, 5.976, 10.574], [10.074, 3.87, 9.86], [1.483, 3.366, 7.807], [8.846, 1.723, 13.719], [7.424, 1.556, 11.495], [0.902, 4.241, 12.112], [3.94, 8.502, 10.516], [8.346, 4.826, 5.336], [1.027, 2.083, 15.022], [3.466, 5.349, 22.853], [10.465, 0.098, 22.85], [5.203, 1.487, 21.076], [6.965, 7.876, 22.663], [5.58, 4.098, 20.655], [1.755, 9.017, 20.207], [3.48, 7.916, 20.599], [8.231, 5.741, 17.973], [5.815, 5.08, 18.079], [8.079, 3.963, 19.708], [10.466, 3.875, 24.239], [0.218, 0.78, 19.221], [8.714, 2.581, 24.61], [10.483, 6.99, 18.721], [1.715, 1.212, 23.133], [3.982, 3.572, 13.398], [5.214, 7.834, 24.619], [3.466, 3.874, 24.236], [7.863, 3.857, 16.206], [5.217, 1.211, 23.133], [7.817, 6.995, 15.92], [1.677, 6.477, 20.82], [6.742, 10.446, 19.214], [3.464, 2.622, 22.65], [8.895, 0.294, 19.16], [2.204, 6.283, 16.903], [1.719, 5.021, 24.67], [3.465, 0.096, 22.847], [8.715, 6.467, 23.15], [1.715, 2.581, 24.604], [8.457, 1.335, 20.882], [4.486, 3.504, 17.579], [8.716, 10.278, 24.667], [10.466, 5.351, 22.858], [6.868, 2.499, 20.483], [10.464, 9.131, 24.246], [2.036, 0.322, 19.368], [4.546, 1.711, 16.482], [5.215, 2.58, 24.605], [10.458, 2.626, 22.652], [9.25, 3.916, 18.012], [5.216, 5.02, 24.669], [10.242, 7.746, 20.583], [10.456, 7.878, 22.664], [8.713, 7.835, 24.625], [2.176, 5.241, 14.273], [6.964, 2.624, 22.65], [0.465, 4.172, 18.881], [8.715, 1.214, 23.136], [8.05, 1.694, 15.812], [5.218, 6.463, 23.147], [6.967, 3.873, 24.238], [8.839, 9.169, 20.478], [4.747, 9.357, 20.439], [5.393, 4.263, 15.581], [6.649, 8.71, 20.6], [3.466, 9.129, 24.242], [6.967, 5.349, 22.855], [1.717, 10.276, 24.664], [1.773, 5.602, 18.882], [5.214, 10.276, 24.665], [1.713, 7.835, 24.617], [8.717, 5.022, 24.671], [6.836, 5.641, 19.907], [3.732, 2.764, 20.608], [6.966, 9.129, 24.245], [2.126, 1.544, 20.942], [1.716, 6.464, 23.147], [6.966, 0.096, 22.85], [3.463, 7.874, 22.662], [8.662, 6.522, 20.983], [8.777, 1.941, 17.718], [9.524, 0.405, 15.56], [3.754, 1.491, 18.891], [0.845, 6.038, 15.338], [2.686, 3.38, 16.714], [5.449, 0.502, 17.901], [0.983, 9.634, 14.014], [2.811, 8.361, 15.425], [6.81, 5.503, 16.478], [9.144, 7.525, 17.292], [6.877, 7.544, 19.105], [5.353, 6.822, 21.022], [3.159, 0.42, 14.636], [6.71, 0.442, 16.494], [3.496, 7.078, 18.775], [5.184, 6.807, 16.239], [8.884, 9.244, 17.781], [1.97, 0.401, 17.27], [3.747, 7.661, 16.928], [10.355, 4.863, 16.277], [3.291, 4.215, 19.178], [4.403, 9.399, 17.54], [2.612, 1.596, 16.072], [6.02, 2.366, 18.494], [2.694, 4.751, 12.436], [0.046, 7.687, 16.135], [5.55, 0.11, 10.564], [0.131, 0.823, 14.047]]}, "structure_after_r2SCAN": {"cell_angstrom": [10.5, 10.5, 30.0], "elements": "O Si Si Si O O O Si O O O Si Si O Si O Si Si Si O Si O O Si O O O Si Si O O O O O Si O O Si O O Si O O O O Si O O Si O O O O Si O Si O O O Si Si O O Si O O O O O O O O O O O O O O O Hf O O O Hf O O O Hf O O Hf O Hf O O O O Hf O O O Hf O O Hf O O Hf Hf Hf O O O Hf O Hf O O O O O Hf Hf Hf Hf O O O Hf Hf O O Hf O O O Hf Hf Hf O Hf O O O O O O Nb O Ta O O Ta Ta O O O O O O O O Ta O O O Ta O Ta O O Nb", "tags": "0011110000011011100100011010011000111010011111001101010011111000110111101221211111121212122121112112222112212112212122121212211112221222112122211111111111111111111111111111", "positions_angstrom": [[3.377, 3.662, 6.006], [4.443, 4.417, 6.99], [7.289, 6.73, 9.106], [5.831, 3.949, 14.048], [9.65, 8.412, 11.874], [3.308, 8.813, 12.918], [4.053, 10.207, 8.455], [3.452, 9.07, 7.452], [10.32, 10.194, 5.82], [0.429, 7.787, 7.103], [9.6, 4.135, 7.318], [6.7, 1.369, 10.209], [4.339, 10.033, 10.042], [0.727, 4.237, 5.363], [6.637, 6.288, 12.137], [5.444, 2.453, 10.148], [3.915, 7.738, 11.886], [1.226, 7.245, 8.452], [0.24, 4.218, 8.436], [5.343, 7.206, 12.448], [5.361, 7.169, 6.935], [0.87, 9.965, 8.275], [9.397, 2.346, 5.329], [9.665, 8.554, 10.236], [0.944, 1.466, 9.814], [4.699, 8.564, 6.548], [9.042, 3.556, 12.254], [9.644, 3.925, 5.731], [10.428, 0.563, 8.95], [1.243, 1.451, 12.315], [9.554, 10.138, 9.959], [4.219, 6.012, 6.868], [7.773, 5.666, 7.962], [6.551, 6.678, 5.943], [2.068, 1.51, 10.923], [4.415, 4.725, 11.12], [9.764, 5.893, 11.439], [0.819, 9.331, 6.775], [6.403, 4.87, 12.878], [2.749, 7.837, 8.29], [1.814, 3.294, 6.209], [8.435, 7.817, 9.463], [2.891, 2.952, 10.8], [7.085, 2.821, 14.124], [10.507, 6.642, 13.835], [3.019, 9.736, 14.192], [6.019, 4.172, 6.598], [0.948, 5.666, 8.548], [8.083, 2.385, 12.8], [7.839, 1.528, 9.177], [9.992, 1.498, 7.697], [2.853, 6.497, 11.824], [1.41, 1.772, 5.799], [4.3, 3.515, 10.038], [2.364, 9.515, 6.324], [7.235, 5.285, 6.453], [7.91, 6.865, 12.984], [3.201, 0.386, 10.841], [0.562, 7.869, 9.795], [10.183, 4.352, 11.42], [9.49, 6.982, 12.607], [4.112, 3.984, 8.515], [5.928, 7.349, 8.462], [10.37, 1.303, 6.115], [6.92, 6.072, 10.563], [10.232, 3.828, 9.912], [1.483, 3.366, 7.807], [9.086, 1.516, 13.755], [7.195, 1.559, 11.812], [1.14, 4.273, 12.176], [4.136, 8.49, 10.501], [8.346, 4.826, 5.336], [1.736, 2.537, 14.638], [4.135, 5.762, 22.711], [11.134, 0.511, 22.708], [5.854, 1.895, 20.939], [7.634, 8.29, 22.521], [6.188, 4.459, 20.496], [2.471, 9.488, 19.916], [4.14, 8.398, 20.458], [8.834, 6.114, 17.885], [6.41, 5.477, 18.004], [8.709, 4.426, 19.724], [11.135, 4.288, 24.096], [0.889, 1.302, 18.915], [9.383, 2.994, 24.468], [11.091, 7.385, 18.616], [2.384, 1.625, 22.99], [4.304, 3.529, 13.676], [5.884, 8.247, 24.476], [4.135, 4.287, 24.093], [8.425, 4.254, 16.15], [5.886, 1.624, 22.99], [8.37, 7.417, 15.892], [2.32, 6.954, 20.723], [7.408, 10.895, 19.151], [4.133, 3.036, 22.507], [9.582, 0.724, 19.036], [2.77, 6.637, 16.824], [2.388, 5.435, 24.527], [4.134, 0.509, 22.705], [9.385, 6.88, 23.008], [2.384, 2.994, 24.461], [9.144, 1.745, 20.774], [5.059, 3.858, 17.483], [9.385, 10.691, 24.524], [11.135, 5.764, 22.715], [7.531, 2.854, 20.289], [11.134, 9.544, 24.103], [2.686, 0.803, 19.068], [5.25, 2.076, 16.309], [5.885, 2.993, 24.462], [11.127, 3.04, 22.509], [9.856, 4.306, 18.015], [5.885, 5.434, 24.526], [10.896, 8.157, 20.46], [11.126, 8.291, 22.522], [9.382, 8.248, 24.483], [2.651, 5.532, 14.168], [7.633, 3.038, 22.508], [1.056, 4.603, 18.878], [9.384, 1.627, 22.993], [8.49, 2.141, 15.842], [5.887, 6.876, 23.004], [7.636, 4.286, 24.096], [9.531, 9.61, 20.373], [5.475, 9.771, 20.38], [5.926, 4.663, 15.544], [7.373, 9.126, 20.481], [4.135, 9.543, 24.1], [7.637, 5.763, 22.713], [2.386, 10.69, 24.521], [2.389, 6.012, 18.795], [5.884, 10.689, 24.522], [2.382, 8.248, 24.475], [9.386, 5.436, 24.528], [7.431, 6.038, 19.8], [4.377, 3.171, 20.489], [7.635, 9.542, 24.102], [2.796, 1.891, 20.763], [2.385, 6.877, 23.004], [7.636, 0.509, 22.708], [4.132, 8.287, 22.519], [9.324, 6.976, 20.866], [9.167, 2.413, 17.856], [10.258, 1.278, 15.834], [4.408, 1.971, 18.719], [1.298, 6.28, 15.25], [3.368, 3.773, 16.472], [6.065, 0.861, 17.816], [1.395, 10.023, 14.264], [3.366, 8.808, 15.474], [7.372, 5.895, 16.403], [9.706, 7.92, 17.242], [7.592, 7.969, 18.967], [6.023, 7.226, 20.886], [3.799, 0.639, 14.295], [7.35, 0.673, 16.468], [4.148, 7.411, 18.71], [5.761, 7.2, 16.149], [9.568, 9.673, 17.657], [2.698, 0.991, 16.924], [4.319, 8.018, 16.871], [10.965, 5.059, 16.251], [3.862, 4.6, 19.06], [4.951, 9.779, 17.565], [3.369, 2.059, 15.627], [6.655, 2.753, 18.326], [2.972, 4.695, 12.427], [0.585, 7.945, 16.021], [5.837, -0.038, 10.369], [0.578, 1.194, 14.11]]}, "run_times": ["melt and quench of 2 cells with the learned potential PET-MAD, 64 runs (172 atoms): 3,466 to 6,627 s each on 4 vCPUs (AMD EPYC, Intel Xeon).", "r²SCAN relaxation, 128 runs (172 atoms): 137 to 808 s each on 16 vCPUs (AMD EPYC, Intel Xeon).", "HSE06 single point, 4 runs (172 atoms): 474 to 618 s each on 16 vCPUs (AMD EPYC)."]}